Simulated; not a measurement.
{"formula": "BaSb2B2O7", "space_group": "R32", "property": "infrared spectrum", "method": {"name": "r²SCAN, from the harmonic vibrations at Γ and the Born charges", "program": "dft", "known_error": "In our tests of r²SCAN on 200 measured infrared and Raman lines of 41 crystals, half of the frequencies were within 1.6% and nine in ten within 7%, soft ones worst, but no intensity was compared with a measurement."}, "notes": ["By symmetry, the optical modes are 5A1, seen in Raman spectra alone; 6A2, seen in infrared spectra alone; and 11E, seen in both Raman and infrared spectra.", "Only a few kinds of bond are examined in naming a mode's motion, so it may also stretch others.", "The lines are at their harmonic, transverse frequencies. Stability away from Γ wasn't calculated. Intensities are areas, averaged over directions and for a mole of the formula as it's written. A relative one has the largest as 100, and is null where symmetry forbids the line. Brackets give the direction of the field that is absorbed. Only the main shares of the kinetic energy are given.", "The values leave out spin–orbit coupling.", "The remaining notes are on the crystal's structure and ground state.", "The gap in r²SCAN is typically 20 to 30% too narrow, by our tests."], "values": {"infrared_active_lines": 17, "strongest_line_cm-1": 842, "its_intensity_km_per_mol": 6402, "total_intensity_km_per_mol": 10823, "highest_polar_longitudinal_frequency_cm-1": 1048, "lines": [{"frequency_cm-1": 68, "symmetry": "A2 (∥ c)", "relative_intensity": 2, "raman_active": false, "kinetic_energy": "O 51%, Ba 43%"}, {"frequency_cm-1": 76, "symmetry": "E (⊥ c)", "relative_intensity": 0, "raman_active": true, "kinetic_energy": "Sb 60%, Ba 24%"}, {"frequency_cm-1": 84, "symmetry": "E (⊥ c)", "relative_intensity": 0, "raman_active": true, "kinetic_energy": "Sb 42%, Ba 40%, O 17%"}, {"frequency_cm-1": 105, "symmetry": "E (⊥ c)", "relative_intensity": 7, "raman_active": true, "kinetic_energy": "O 81%", "motion": "bends B₂O₇ groups"}, {"frequency_cm-1": 145, "symmetry": "A1", "relative_intensity": null, "raman_active": true, "kinetic_energy": "O 86%", "motion": "bends B₂O₇ groups"}, {"frequency_cm-1": 164, "symmetry": "A1", "relative_intensity": null, "raman_active": true, "kinetic_energy": "Sb 75%, O 25%"}, {"frequency_cm-1": 167, "symmetry": "A2 (∥ c)", "relative_intensity": 0, "raman_active": false, "kinetic_energy": "O 54%, Ba 30%, Sb 16%"}, {"frequency_cm-1": 292, "symmetry": "E (⊥ c)", "relative_intensity": 6, "raman_active": true, "kinetic_energy": "O 82%"}, {"frequency_cm-1": 325, "symmetry": "E (⊥ c)", "relative_intensity": 2, "raman_active": true, "kinetic_energy": "O 86%", "motion": "bends B₂O₇ groups"}, {"frequency_cm-1": 329, "symmetry": "A2 (∥ c)", "relative_intensity": 4, "raman_active": false, "kinetic_energy": "O 50%, Sb 28%, B 22%"}, {"frequency_cm-1": 496, "symmetry": "A1", "relative_intensity": null, "raman_active": true, "kinetic_energy": "O 70%, B 22%"}, {"frequency_cm-1": 498, "symmetry": "E (⊥ c)", "relative_intensity": 9, "raman_active": true, "kinetic_energy": "O 92%", "motion": "bends B₂O₇ groups"}, {"frequency_cm-1": 517, "symmetry": "E (⊥ c)", "relative_intensity": 4, "raman_active": true, "kinetic_energy": "O 94%", "motion": "bends B₂O₇ groups"}, {"frequency_cm-1": 648, "symmetry": "E (⊥ c)", "relative_intensity": 8, "raman_active": true, "kinetic_energy": "O 89%", "motion": "bends B₂O₇ groups"}, {"frequency_cm-1": 653, "symmetry": "E (⊥ c)", "relative_intensity": 1, "raman_active": true, "kinetic_energy": "O 90%", "motion": "bends B₂O₇ groups"}, {"frequency_cm-1": 743, "symmetry": "A2 (∥ c)", "relative_intensity": 12, "raman_active": false, "kinetic_energy": "O 66%, B 31%", "motion": "bends B₂O₇ groups"}, {"frequency_cm-1": 842, "symmetry": "E (⊥ c)", "relative_intensity": 100, "raman_active": true, "kinetic_energy": "B 81%, O 19%", "motion": "stretches B–O antisymmetrically"}, {"frequency_cm-1": 857, "symmetry": "A1", "relative_intensity": null, "raman_active": true, "kinetic_energy": "O 90%", "motion": "stretches B–O symmetrically"}, {"frequency_cm-1": 862, "symmetry": "A2 (∥ c)", "relative_intensity": 3, "raman_active": false, "kinetic_energy": "O 78%, B 21%", "motion": "stretches B–O"}, {"frequency_cm-1": 870, "symmetry": "E (⊥ c)", "relative_intensity": 0, "raman_active": true, "kinetic_energy": "B 86%", "motion": "stretches B–O antisymmetrically"}, {"frequency_cm-1": 984, "symmetry": "A1", "relative_intensity": null, "raman_active": true, "kinetic_energy": "B 70%, O 30%", "motion": "stretches B–O symmetrically"}, {"frequency_cm-1": 1008, "symmetry": "A2 (∥ c)", "relative_intensity": 11, "raman_active": false, "kinetic_energy": "O 80%, B 20%", "motion": "stretches B–O antisymmetrically"}]}, "structure": {"cell": {"a": 5.102, "c": 22.035}, "sites": [["Ba", "3a", 0, 0, 0], ["Sb", "6c", 0, 0, 0.209], ["B", "6c", 0, 0, 0.4337], ["O", "3b", 0, 0, 0.5], ["O", "18f", 0.0282, 0.5672, 0.0749]], "relaxed_in": "r²SCAN", "starting_structure": "a calculated one, made by putting other elements into a structure from the Materials Project or the Crystallography Open Database and relaxing it with the learned potential PET-OMat"}, "ground_state": {"method": "r²SCAN", "program": "dft", "energy_above_hull_meV_per_atom": 8, "magnetic_order": "none"}, "notes_on_the_results": {"notes": ["The Born charges, as means over directions and each element's atoms, are 2.87 for Ba, 2.85 for Sb, 2.75 for B and −2.01 for O. A line's dipole needn't follow from the mean Born charges, since their principal values run from 1.86 to 3.20 for B and from −3.07 to −1.23 for O."]}, "run_times": {"this_property": ["r²SCAN DFPT Γ-point phonons, permittivity and Born charges with their ground state (12 atoms, 64 k-points, further k-points of its own for the field's response): 96 s on 4 vCPUs (Intel Xeon Platinum 8175M).", "r²SCAN DFPT Γ-point phonons with their ground state (12 atoms, 196 k-points): 26 s on 16 vCPUs (Intel Xeon).", "Together these used 13 vCPU-minutes."]}}